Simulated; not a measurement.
{"formula": "Pb5(AsO4)3Cl", "space_group": "P6_3/m", "property": "relaxed structure and formation energy", "method": {"name": "r²SCAN", "program": "dft", "known_error": "On oxides and halides in our tests, it missed measured formation enthalpies by 0.07 eV per atom and volumes by 1% on average. Its competing phases and elements may have used any of our builds. Put on one zero, their energies agreed within 0.13 meV per atom in nine of ten, but about one magnetic run in fifty ended in another state."}, "notes": ["The values with spin–orbit coupling rest on a further run, with no atom moved. All the others leave it out. In our tests on four compounds of Pb, formation energies lay 0.12 eV per atom below measured enthalpies on average without the coupling, and 0.03 below with it.", "The hull is built from a list of measured and predicted phases of these elements, in the same method. Most of those were relaxed by a learned potential and then loosely by DFT, which in a few left the potential's cell as it was.", "Without spin–orbit coupling, which lowers free atoms of Tl, Pb, Bi and Po, the cohesive energy is too high.", "A label such as Pb1 counts that element's sites, in the structure's order.", "The formation energy is relative to fcc Pb, black As (not its usual form), O₂ molecules and Cl₂ molecules.", "The gap in r²SCAN is typically 20 to 30% too narrow, by our tests.", "With spin–orbit coupling a gap in r²SCAN is usually too narrow, so it needn't be nearer the real one than the gap without."], "caution": "Some of these results are doubtful; see the notes after them.", "values": {"formation_energy_eV_per_atom": -1.476, "energy_above_hull_meV_per_atom": 0, "cohesive_energy_eV_per_atom": 4.24, "band_gap_eV": 3.57, "gap_is_direct": false, "least_direct_gap_eV": 3.8, "density_g_per_cm3": 7.25, "volume_Å3_per_atom": 16.23, "magnetic_order": "none", "formation_energy_with_spin_orbit_eV_per_atom": -1.392, "band_gap_with_spin_orbit_eV": 3.24, "least_direct_gap_with_spin_orbit_eV": 3.46, "dimensions_of_bonding": 3, "is_polar": false, "nearest_neighbours_Å": {"As–O": 1.69, "Pb–O": 2.37, "Pb–Cl": 3.16}, "neighbours": {"Pb1": "9 O (3 at 2.53, 3 at 2.72 and 3 at 2.95 Å)", "Pb2": "5 O (1 at 2.37, 2 at 2.62 and 2 at 2.63 Å) and 2 Cl at 3.16 Å", "As": "4 O (3 at 1.69 and 1 at 1.71 Å) [AsO₄ tetrahedron, angles 105 to 114°]", "O1": "1 As at 1.69 Å and 2 Pb at 2.53 Å", "O2": "1 As at 1.71 Å and 3 Pb (1 at 2.37 and 2 at 2.72 Å)", "O3": "1 As at 1.69 Å and 3 Pb (1 at 2.62, 1 at 2.63 and 1 at 2.95 Å)", "Cl": "6 Pb at 3.16 Å"}, "shortest_distances_of_other_pairs_Å": {"Pb–As": 3.29, "Pb–Pb": 3.59}, "lowest_mixture_of_other_formulas": [{"formula": "Pb3(AsO4)2", "space_group": "P2_1/c", "share_of_atoms": 0.929, "formation_energy_eV_per_atom": -1.453, "structure_is_from": "the Materials Project"}, {"formula": "PbCl2", "space_group": "Pnma", "share_of_atoms": 0.071, "formation_energy_eV_per_atom": -1.399, "structure_is_from": "the Materials Project"}], "energy_above_that_mixture_meV_per_atom": -27}, "measured": ["Measured at an unlisted temperature: a = 10.211 Å and c = 7.418 Å (Dai et al., Canadian Mineralogist 29, 369, 1991; COD 5000228). The relaxed volume is 1.8% larger. In the measured cell, the relaxed fractional coordinates put every atom within 0.16 Å of its measured place.", "Measured: density 7 g/cm³ (mimetite, specific gravity of mineral).", "Measured: density 7.1 g/cm³ (mimetite, specific gravity).", "Measured: density 7.28 g/cm³ (mimetesite).", "Measured: volume 15.95 Å³/atom (diffraction)."], "structure": {"cell": {"a": 10.334, "c": 7.372}, "sites": [["Pb", "4f", "1/3", "2/3", 0.0062], ["Pb", "6h", 0.2561, 0.0159, 0.25], ["As", "6h", 0.4102, 0.382, 0.25], ["O", "6h", 0.1585, 0.662, 0.25], ["O", "6h", 0.5185, 0.1198, 0.25], ["O", "12i", 0.092, 0.3594, 0.5673], ["Cl", "2b", 0, 0, 0]], "relaxed_in": "r²SCAN", "before_relaxation": {"source": "a measured one from the Crystallography Open Database", "space_group": "P6_3/m", "cell": {"a": 10.211, "c": 7.418}, "sites": [["Pb", "4f", "1/3", "2/3", 0.007], ["Pb", "6h", 0.251, 0.0045, 0.25], ["As", "6h", 0.4095, 0.3843, 0.25], ["O", "6h", 0.172, 0.678, 0.25], ["O", "6h", 0.515, 0.113, 0.25], ["O", "12i", 0.09, 0.358, 0.575], ["Cl", "2b", 0, 0, 0]]}}, "notes_on_the_results": {"notes": ["DFT reaches this structure both by itself and after a learned potential has taken the relaxation's first steps. No distortion of lower symmetry was looked for, except any that an order of spins or orbitals brings, so the crystal may be unstable against one.", "Through its 9 O, Pb1 shares faces with 2 Pb, edges with 3 Pb and 3 As, and corners with 3 Pb and 3 As. Through its 5 O and 2 Cl, Pb2 shares edges with 8 Pb and 1 As, and corners with 4 Pb and 3 As. Through its 4 O, As shares edges with 3 Pb, and corners with 5 Pb.", "Another structure of this formula, in space group P2_1/c, lies 3 meV per atom below the crystal, which counts as a tie, and has nearly the same volume.", "The relaxed crystal is itself among the listed phases, one from the Materials Project, and the Materials Project or the COD lists a sample in its space group.", "No moments survive from a start with parallel spins.", "The band gap is indirect, from a point near k = (0, 0, 0.39) to Γ. The least direct gap lies at a point near k = (0, 0, 0.12). Here k is in the reciprocal axes of the conventional cell.", "Its band edges weren't searched for again with spin–orbit coupling, so its gap with that may be too wide."]}, "run_times": {"relaxation_and_ground_state": ["The learned potential PET-MAD, first guess at the structure, which DFT may not use (42 atoms): 18 s on 4 vCPUs (AMD EPYC).", "r²SCAN single point, 2 runs (42 atoms, 3×3×3 k-mesh, spin-polarised): 16 to 17 s each on 16 vCPUs (AMD EPYC).", "r²SCAN single point (42 atoms, 12 k-points): 13 s on 4 vCPUs (AMD EPYC).", "r²SCAN relaxation, 3 runs (42 atoms): from 16 s (12 k-points, 7 steps) to 23 s (3×3×3 k-mesh, 6 steps) on 16 vCPUs (AMD EPYC), summing to 55 s.", "r²SCAN single point with band energies, 2 runs (42 atoms, 3×3×3 k-mesh): 14 s (bands at 15 k-points) and 21 s (bands at 29 k-points) on 16 vCPUs (AMD EPYC).", "r²SCAN+SOC single point with band energies (42 atoms, 12 k-points, bands at 11 k-points): 39 s on 16 vCPUs (AMD EPYC).", "Together these used 45 vCPU-minutes."]}}